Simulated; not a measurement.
{"formula": "BiTi8O7", "space_group": "Cmmm", "property": "phonon-limited electrical resistivity", "method": {"name": "An attempt at harmonic phonons and their coupling to the electrons by linear response in r²SCAN, without spin–orbit coupling", "program": "dft", "known_error": "In our tests, several metals that have been made had an imaginary phonon in PBEsol, and of the 48 that didn't, three had one in r²SCAN."}, "notes": ["The run wasn't on the structure given, but on the one to which it relaxes again in r²SCAN without moments.", "The remaining notes are on the crystal's structure and ground state.", "Without a U, r²SCAN can turn an insulating oxide or halide with moments into a metal."], "caution": "The crystal's structure or ground state is in some doubt; see the notes after the results.", "structure": {"cell": {"a": 7.791, "b": 16.871, "c": 3.021}, "sites": [["Bi", "2a", 0, 0, 0], ["Ti", "4h", 0.328, 0, 0.5], ["Ti", "4j", 0, 0.2957, 0.5], ["Ti", "8p", 0.184, 0.1713, 0], ["O", "2b", 0.5, 0, 0], ["O", "4j", 0, 0.1778, 0.5], ["O", "8q", 0.1777, 0.3795, 0.5]], "relaxed_in": "r²SCAN", "starting_structure": "a calculated one from the Materials Project"}, "values": {"resistivity_300K_microohm_cm": null}, "ground_state": {"method": "r²SCAN", "program": "dft", "energy_above_hull_meV_per_atom": 28, "magnetic_order": "ferromagnetic", "kind_of_order_is_decided_in_this_method": false}, "notes_on_the_results": {"notes": ["No value is given. The ground state has moments, which a run in PBEsol didn't keep, and this calculation is of the crystal without them.", "In r²SCAN it has an imaginary harmonic phonon, of 7.0i meV at q = (0.33, 1, 0.25) in the reciprocal axes of the cell that is given. The crystal may distort, or be held by its atoms' own motion, or the functional may be wrong. In that phonon, Ti has 84% of the atoms' mean square displacement and O 13%. That displacement is 51% along c and 47% along a. Of the mean square motion between Ti and its nearest neighbours (O), 6% is along the bonds and the rest across them.", "The remaining notes are on the crystal's structure and ground state.", "The magnetic order is undecided, since the lowest states are too close to rank with confidence. DFT often gives a metal weak moments that the real one lacks, so this one's may not be real."]}, "run_times": {"this_property": ["r²SCAN single point (16 atoms, 48 k-points): 10 s on 4 vCPUs (Intel Xeon).", "r²SCAN single point (16 atoms, 432 k-points): 17 s on 16 vCPUs (Intel Xeon).", "r²SCAN relaxation (16 atoms, 180 k-points, 8 steps): 10 s on 16 vCPUs (AMD EPYC).", "r²SCAN DFPT electron–phonon coupling with its ground state, Boltzmann resistivity and Eliashberg equations, stopped early after an imaginary phonon (16 atoms, 324 k-points, 12-point q-mesh): 13 min on 60 vCPUs (Intel Xeon).", "Together these used 13 vCPU-hours."]}}